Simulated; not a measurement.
{"formula": "La5Ag2N2", "space_group": "Ima2", "property": "Bader charges", "method": {"name": "r²SCAN+rVV10, with Bader's analysis of the density", "program": "our DFT code", "known_error": "In our tests on over 100 crystals, our DFT code's and VASP's mean charges of an element differed by 0.01 e in the median, and by about 0.3 e at most, in perchlorates, where our DFT code's match a calculation with all the electrons."}, "notes": ["Sites are numbered by element in the order of the structure's list, and are given only where an element's atoms differ by 0.05 e or more.", "A Bader charge is not an oxidation state: in a salt it's usually smaller, and in an alloy it also counts how the atoms share the space.", "Our own script averages the atoms' charges, and gives any maximum of the density on a bond between two like atoms of a non-metal or metalloid to those atoms.", "Electrons between the atoms, as in an electride, count as an atom's unless the density has a maximum there."], "values": {"mean_charges_e": {"La": 1.41, "Ag": -1.72, "N": -1.81}, "charges_of_unlike_sites_e": {"La1": 1.55, "La2": 1.32, "La3": 1.43}, "mean_basin_volumes_Å3": {"La": 25.9, "Ag": 39.6, "N": 17.6}}, "structure": {"cell": {"a": 18.77, "b": 7.291, "c": 7.125}, "sites": [["La", "4b", 0.25, 0.1426, 0], ["La", "8c", 0.0151, 0.2425, 0.1203], ["La", "8c", 0.141, 0.5649, 0.9005], ["Ag", "8c", 0.1066, 0.5149, 0.3599], ["N", "4a", 0, 0, 0.3773], ["N", "4b", 0.25, 0.0699, 0.3327]], "relaxed_in": "r²SCAN+rVV10", "starting_structure": "a calculated one from the Alexandria database"}, "ground_state": {"method": "r²SCAN+rVV10", "program": "our DFT code", "energy_above_hull_meV_per_atom": 70, "magnetic_order": "none"}, "run_times": {"this_property": ["Our DFT code, r²SCAN+rVV10 single point with Bader charges (18 atoms, 200 k-points): 41 s on 16 vCPUs (AMD EPYC)."]}}